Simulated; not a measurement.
{"formula": "V2CrRu", "space_group": "P4/mmm", "property": "plasma frequency and Fermi velocity", "method": {"name": "r²SCAN", "program": "The DFT code and BoltzTraP2 26.3.1", "known_error": "In our tests on 28 metals, its plasma frequencies missed the measured ones by 13% in the median and were mostly too high, most of all in the magnets Fe and FeSn, at 1.7 and 2.6 times the measured."}, "notes": ["BoltzTraP2 interpolated the bands from 2312 irreducible k-points. The sums over the Fermi surface are at 300 K, without spin–orbit coupling. The plasma frequency is Drude's, unscreened. All electrons are taken to have one mean free path λ, which isn't calculated. Correlations that make electrons heavier are left out.", "These are the figures of the magnetic order that is given, and can change much with that order.", "The remaining notes are on the crystal's structure and ground state.", "r²SCAN puts the magnetic metals Cr, Fe and Co too low in energy beside many of their compounds, so one that has been made can seem unstable, most of all where that element is among its competing phases.", "r²SCAN can give a metal moments that are too large, or that the real one lacks, and can choose the wrong order."], "values": {"plasma_frequency_eV": 4.5, "rms_fermi_velocity_1e5_m_per_s": 4.25, "resistivity_times_mean_free_path_1e-16_ohm_m2": 12.1, "lowest_plasma_frequency_eV": 4.06, "highest_plasma_frequency_eV": 4.71, "resistivity_times_mean_free_path_along_best_axis_1e-16_ohm_m2": 11.1, "resistivity_times_mean_free_path_along_worst_axis_1e-16_ohm_m2": 14.7, "spin_polarisation_of_current_percent": 36}, "structure": {"cell": {"a": 2.95, "c": 5.934}, "sites": [["V", "2g", 0, 0, 0.2414], ["Cr", "1c", 0.5, 0.5, 0], ["Ru", "1d", 0.5, 0.5, 0.5]], "relaxed_in": "r²SCAN", "starting_structure": "a calculated one from the Open Quantum Materials Database"}, "ground_state": {"method": "r²SCAN", "program": "dft", "energy_above_hull_meV_per_atom": 19, "magnetic_order": "ferrimagnetic"}, "notes_on_the_results": {"notes": ["The plasma frequency is 4.71 eV in the ab plane and 4.06 along c, with a root mean square of 4.50.", "The resistivity times λ is 11.1 × 10⁻¹⁶ Ω m² in the ab plane and 14.7 along c, with a harmonic mean of 12.1.", "The mean plasma frequency is 3.71 eV for the spin of the positive moments and 2.55 eV for the spin of the negative moments, which add in squares. In these sums the two spins have 0.45 and 0.10 states per eV and atom, with root-mean-square velocities of 3.89 and 5.54 × 10⁵ m/s. With one relaxation time, the current's spin polarisation is 36%, in favour of the spin of the positive moments."]}, "run_times": {"this_property": ["r²SCAN single point with band energies (4 atoms, 3,872 k-points, bands at 140 k-points, spin-polarised): 30 s on 4 vCPUs (AMD EPYC).", "r²SCAN single point with band energies, 7 runs (4 atoms, 3,872 k-points, spin-polarised): from 11 s to 16 s (both of those: bands at 320 k-points) on 16 vCPUs (AMD EPYC), summing to 96 s.", "BoltzTraP2, band interpolation and Boltzmann transport, 4 runs (4 atoms, 9 bands): from 14 s (140 irreducible k-points) to 54 s (2,312 irreducible k-points) on 4 vCPUs (AMD EPYC), summing to 97 s.", "Together these used 34 vCPU-minutes."]}}